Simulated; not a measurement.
{"formula": "C9H13NO2S", "space_group": "P2_1", "property": "relaxed structure and formation energy", "method": {"name": "r²SCAN+rVV10", "program": "dft", "known_error": "On molecular and organic crystals with hydrogen in our tests, none with a Hubbard U, it put 14 formation energies 0.1 eV per atom below their measured enthalpies, and made volumes 5% too small, on average. Its competing phases and elements may have used any of our builds. Put on one zero, their energies agreed within 0.13 meV per atom in nine of ten, but about one magnetic run in fifty ended in another state."}, "notes": ["The hull is built from a list of measured and predicted phases of these elements, in the same method. Most of those were relaxed by a learned potential and then loosely by DFT, which in a few left the potential's cell as it was.", "The formation energy leaves out zero-point energy, which matters with so much hydrogen, and in our tests those of compounds rich in N–H bonds lay 0.06 to 0.19 eV per atom below their measured enthalpies.", "The cohesive energy is relative to free atoms, and not to free molecules.", "An organic compound can lie far above the hull and still keep, since its bonds change only over high barriers.", "The groups are judged by their atoms' distances, and leave out bonds to metals.", "A label such as C1 counts that element's sites, in the structure's order.", "The formation energy is relative to graphite, H₂ molecules, O₂ molecules, N₂ molecules and orthorhombic S₈.", "Our list of phases has no other structure of this formula, so none was compared.", "In a crystal of molecules, the gap in r²SCAN+rVV10 was typically 35 to 45% narrower than by G₀W₀ in our tests."], "values": {"formation_energy_eV_per_atom": -0.234, "energy_above_hull_meV_per_atom": 155, "cohesive_energy_eV_per_atom": 4.59, "band_gap_eV": 4.24, "gap_is_direct": true, "least_direct_gap_eV": 4.24, "density_g_per_cm3": 1.44, "volume_Å3_per_atom": 8.86, "magnetic_order": "none", "covalent_groups_of_non_metals_per_formula_unit": {"C9H13NO2S": 1}, "dimensions_of_bonding": 0, "is_polar": true, "nearest_neighbours_Å": {"H–N": 1.02, "C–H": 1.08, "C–C": 1.39, "O–S": 1.44}, "neighbours": {"C1, C2 and C5": "1 H at 1.08 Å and 2 C at 1.39 Å (C–C–C 119 to 122°)", "C3": "2 C at 1.39 Å and 1 N at 1.43 Å", "C4 and C7": "3 C at 1.39 to 1.50 Å", "C6 and C9": "3 H at 1.09 to 1.10 Å and 1 C at 1.50 Å", "C8": "3 H at 1.09 Å and 1 S at 1.76 Å", "H1": "1 N at 1.02 Å, facing 1 O at 1.91 Å (N–H···O 168°)", "H2, H3, H4, H5, H6, H7, H8, H9, H10, H11, H12 and H13": "1 C at 1.08 to 1.10 Å", "O1 and O2": "1 S at 1.44 to 1.45 Å", "N": "1 H at 1.02 Å, 1 C at 1.43 Å and 1 S at 1.64 Å (C–N–S 122°)", "S": "2 O at 1.44 and 1.45 Å (118° apart), 1 N at 1.64 Å and 1 C at 1.76 Å"}, "lowest_mixture_of_other_formulas": [{"formula": "C", "share_of_atoms": 0.298}, {"formula": "CH4", "space_group": "I-43m", "share_of_atoms": 0.24, "formation_energy_eV_per_atom": -0.258, "structure_is_from": "the Materials Project"}, {"formula": "H2O", "space_group": "R-3", "share_of_atoms": 0.231, "formation_energy_eV_per_atom": -1.067, "structure_is_from": "the Materials Project"}, {"formula": "(NH4)2S", "space_group": "Fm-3m", "share_of_atoms": 0.159, "formation_energy_eV_per_atom": -0.377, "structure_is_from": "OQMD"}, {"formula": "(NH4)2S5", "space_group": "P2_1/c", "share_of_atoms": 0.072, "formation_energy_eV_per_atom": -0.3, "structure_is_from": "the Materials Project"}], "energy_above_that_mixture_meV_per_atom": 155}, "structure": {"cell": {"a": 8.011, "b": 5.709, "c": 10.132, "beta": 96.43}, "sites": [["C", "2a", 0.1002, 0.0016, 0.3452], ["C", "2a", 0.1403, 0.0701, 0.4765], ["C", "2a", 0.1521, 0.7828, 0.3048], ["C", "2a", 0.2351, 0.928, 0.568], ["C", "2a", 0.2492, 0.6393, 0.3944], ["C", "2a", 0.2715, 1, 0.7105], ["C", "2a", 0.2929, 0.7117, 0.525], ["C", "2a", 0.3695, 0.833, 0.0557], ["C", "2a", 0.3984, 0.558, 0.6207], ["H", "2a", 0.0115, 0.8197, 0.1233], ["H", "2a", 0.0274, 0.1156, 0.2752], ["H", "2a", 0.0956, 0.2379, 0.5083], ["H", "2a", 0.2196, 0.1726, 0.7267], ["H", "2a", 0.2156, 0.8765, 0.7756], ["H", "2a", 0.2879, 0.4683, 0.3631], ["H", "2a", 0.3, -0.0104, 0.0211], ["H", "2a", 0.3376, 0.5319, 0.7111], ["H", "2a", 0.4066, 0.0027, 0.7425], ["H", "2a", 0.4205, 0.3876, 0.5776], ["H", "2a", 0.4545, 0.7783, 0.9847], ["H", "2a", 0.4383, 0.8644, 0.1531], ["H", "2a", 0.5208, 0.6384, 0.6515], ["O", "2a", 0.1223, 0.5771, 0.9458], ["O", "2a", 0.3123, 0.4059, 0.1309], ["N", "2a", 0.0949, 0.706, 0.1733], ["S", "2a", 0.2237, 0.6061, 0.0722]], "relaxed_in": "r²SCAN+rVV10", "before_relaxation": {"source": "a measured one from the Crystallography Open Database", "space_group": "P2_1", "cell": {"a": 8.258, "b": 5.847, "c": 10.414, "beta": 97.7}, "sites": [["C", "2a", 0.098, 0, 0.3398], ["C", "2a", 0.1353, 0.065, 0.468], ["C", "2a", 0.1508, 0.7913, 0.2998], ["C", "2a", 0.2287, 0.9272, 0.5574], ["C", "2a", 0.2448, 0.6514, 0.3879], ["C", "2a", 0.2639, 0.9982, 0.6972], ["C", "2a", 0.2873, 0.7202, 0.5162], ["C", "2a", 0.3515, 0.8735, 0.0545], ["C", "2a", 0.3935, 0.5692, 0.6082], ["H", "2a", 0.022, 0.7995, 0.133], ["H", "2a", 0.0377, 0.0968, 0.2808], ["H", "2a", 0.0968, 0.2042, 0.4948], ["H", "2a", 0.216, 0.1454, 0.7081], ["H", "2a", 0.2181, 0.888, 0.7504], ["H", "2a", 0.2798, 0.5102, 0.3612], ["H", "2a", 0.2854, 0.0074, 0.0353], ["H", "2a", 0.3452, 0.5513, 0.6865], ["H", "2a", 0.3799, 0.0067, 0.7222], ["H", "2a", 0.4037, 0.4222, 0.5691], ["H", "2a", 0.4144, 0.8456, 0.9849], ["H", "2a", 0.4239, 0.897, 0.1335], ["H", "2a", 0.4997, 0.6373, 0.6281], ["O", "2a", 0.128, 0.5932, 0.9506], ["O", "2a", 0.3244, 0.4584, 0.1307], ["N", "2a", 0.099, 0.7172, 0.1717], ["S", "2a", 0.2252, 0.6373, 0.072]]}}, "measured": ["Measured at 299 K: a = 8.258 Å, b = 5.847 Å, c = 10.414 Å and β = 97.70° (Acta Crystallographica E, 2007; COD 2214335). The relaxed volume is 7.6% smaller. In the measured cell, the relaxed fractional coordinates put every atom but H within 0.25 Å of its measured place, and every H within 0.46 Å. A measured place of H is often rough, above all where it was found with X-rays, which hardly see H and put it too near the atom that it is bonded to."], "notes_on_the_results": {"notes": ["DFT reaches this structure both by itself and after a learned potential has taken the relaxation's first steps. No distortion of lower symmetry was looked for, except any that an order of spins or orbitals brings, so the crystal may be unstable against one.", "Its volume ends 8% smaller than in the measured structure from which it began. The calculation leaves out thermal and zero-point expansion.", "The strongest bonds, judged by their lengths, form separate C₉H₁₃O₂NS groups, and the shortest contact between those is H–O at 1.91 Å. Between atoms other than H it is O–N at 2.92 Å.", "No moments survive from a start with parallel spins.", "The band gap is direct, at the zone-boundary point k = (0.5, 0, 0). The conduction bands are as low at the zone-boundary point k = (0.5, 0, −0.5), to within 0.01 eV. Here k is in the reciprocal axes of the conventional cell."]}, "run_times": {"relaxation_and_ground_state": ["The learned potential PET-MAD, first guess at the structure, which DFT may not use (52 atoms): 35 s on 4 vCPUs (AMD EPYC).", "r²SCAN+rVV10 single point, 2 runs (52 atoms, 24 k-points, spin-polarised): 16 to 18 s each on 16 vCPUs (AMD EPYC).", "r²SCAN+rVV10 relaxation, 4 runs (52 atoms): from 14 s (18 k-points, 5 steps) to 31 s (18 k-points, 12 steps) on 16 vCPUs (AMD EPYC), summing to 98 s.", "r²SCAN+rVV10 single point with band energies, 2 runs (52 atoms, 24 k-points): 14 s (bands at 20 k-points) and 28 s (bands at 73 k-points) on 16 vCPUs (AMD EPYC).", "Together these used 49 vCPU-minutes."]}}